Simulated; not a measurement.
{"formula": "BaLaCo4As4", "space_group": "P4/mmm", "property": "Bader charges", "method": {"name": "r²SCAN, with Bader's analysis of the density", "program": "our DFT code", "known_error": "In our tests on over 100 crystals, our DFT code's and VASP's mean charges of an element differed by 0.01 e in the median, and by about 0.3 e at most, in perchlorates, where our DFT code's match a calculation with all the electrons."}, "notes": ["Sites are numbered by element in the order of the structure's list, and are given only where an element's atoms differ by 0.05 e or more.", "A Bader charge is not an oxidation state: in a salt it's usually smaller, and in an alloy it also counts how the atoms share the space.", "Our own script averages the atoms' charges, and gives any maximum of the density on a bond between two like atoms of a non-metal or metalloid to those atoms.", "Electrons between the atoms, as in an electride, count as an atom's unless the density has a maximum there.", "The remaining notes are on the crystal's structure and ground state.", "r²SCAN puts the magnetic metals Cr, Fe and Co too low in energy beside many of their compounds, so one that has been made can seem unstable, most of all where that element is among its competing phases.", "r²SCAN can give a metal moments that are too large, or that the real one lacks, and can choose the wrong order."], "caution": "The crystal's structure or ground state is in some doubt; see the notes after the results.", "values": {"mean_charges_e": {"Ba": 1.31, "La": 1.53, "Co": 0.07, "As": -0.77}, "charges_of_unlike_sites_e": {"As1": -0.74, "As2": -0.8}, "mean_basin_volumes_Å3": {"Ba": 26.1, "La": 21.2, "Co": 13.0, "As": 21.7}}, "structure": {"cell": {"a": 4.05, "c": 11.341}, "sites": [["Ba", "1a", 0, 0, 0], ["La", "1d", 0.5, 0.5, 0.5], ["Co", "4i", 0, 0.5, 0.2693], ["As", "2g", 0, 0, 0.3682], ["As", "2h", 0.5, 0.5, 0.168]], "relaxed_in": "r²SCAN", "starting_structure": "a calculated one, made by putting other elements into a structure from the Materials Project or the Crystallography Open Database and relaxing it with the learned potential PET-OMat"}, "ground_state": {"method": "r²SCAN", "program": "our DFT code", "energy_above_hull_meV_per_atom": 36, "magnetic_order": "antiferromagnetic", "kind_of_order_is_decided_in_this_method": false}, "notes_on_the_results": {"notes": ["The remaining notes are on the crystal's structure and ground state.", "The magnetic order is undecided, since the lowest states are too close to rank with confidence."]}, "run_times": {"this_property": ["Our DFT code, r²SCAN single point with Bader charges (20 atoms, 288 k-points, spin-polarised): 81 s on 16 vCPUs (Intel Xeon)."]}}